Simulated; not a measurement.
{"material": "amorphous Si₀.₇Ca₀.₃O₁.₇ on Si", "family": "amorphous insulators on silicon, germanium and other cubic channels", "design": {"channel": "Si", "host": "Si", "guest": "Ca", "share": 0.3, "nitrogen": 0}, "what": "one cell of amorphous Si₀.₇Ca₀.₃O₁.₇", "formula": "Ca13O73Si30", "method": "Quenched from the melt with the learned potential PET-MAD, which also gave the vibrations, and relaxed with its cell in r²SCAN (our DFT code). The gap with vibrations is from one snapshot, so its difference from the gap at rest is noisy. A gap is at Γ. It passes over one filled level for every 20 anions, and up to as many empty ones that are spread over fewer than ten atoms. The optical permittivity is from r²SCAN in VASP.", "check_against_measurements": {"summary": "This method failed its check, against internal photoemission from one group on 12 channels and photoemission from seven groups on silicon. Between channels, a change in the insulator's conduction edge over the channel's valence edge was 0.68 eV off (root mean square), where 0.5 was allowed and predicting no change gives 0.70. A change of insulator was 0.69 eV off for electrons, against 0.64, and 0.87 for holes, against 0.92. Without silica, both were about twice as far off as predicting no change. Against internal photoemission, the conduction edges of insulators other than silica lay 0.5 eV too low on silicon, on average, and 0.5 eV too high on germanium. Barriers for holes were 0.7 eV too high on average, and Al₂O₃'s and HfO₂'s on silicon 0.9 to 2.3 eV too high. Nine of the alloy channels weren't compared, SiGe among them. The channel's gap, which the barrier for electrons subtracts, is unchecked, as are the density, the permittivity and the bonds.", "properties": {}}, "caveats": ["By our own rule, a cell is partly crystallised if its cations' strongest Bragg peak is over half a perfect crystal's. Glassy ones have 0.15 to 0.4 of it, and some lie between.", "The hybrid's gaps of these glasses can miss those of real films by about 2 eV either way. Silica's is 9.9 eV against a measured 8.9 (Afanas'ev and Stesmans, 2000)."], "quench_ps": 13.8, "partly_crystallised": false, "density_g_cm3": 2.469, "optical_permittivity_zz": 2.379, "gap_ev": {"r2scan": 5.004, "hse06": 6.061, "dielectric_dependent_pbe0": 8.493, "dielectric_dependent_pbe0_with_vibrations": 8.225}, "cations": {"Ca": {"anions_around": 5.385, "median_bond_angstrom": 2.382}, "Si": {"anions_around": 4.0, "median_bond_angstrom": 1.627}}, "largest_force_left_ev_angstrom": 0.064, "structure_from_learned_potential": {"lattice_angstrom": [[11.989, 0.0, 0.0], [0.0, 11.989, 0.0], [0.0, 0.0, 11.989]], "sites_fractional": [["O", 0.8808, 0.774, 0.8706], ["Ca", 0.293, 0.6613, 0.9626], ["O", 0.791, 0.4773, 0.0936], ["O", 0.76, 0.0841, 0.7583], ["Si", 0.3814, 0.5699, 0.528], ["O", 0.7266, 0.2195, 0.9357], ["Si", 0.1726, 0.8358, 0.17], ["Si", 0.9251, 0.9031, 0.8771], ["Si", 0.3026, 0.4456, 0.7315], ["O", 0.3334, 0.5328, 0.8265], ["O", 0.114, 0.1018, 0.7312], ["Si", 0.5599, 0.5715, 0.9717], ["O", 0.3447, 0.3421, 0.141], ["Si", 0.4816, 0.9504, 0.2779], ["O", 0.0022, 0.0247, 0.5507], ["Si", 0.4805, 0.0628, 0.0312], ["Ca", 0.8636, 0.8776, 0.5567], ["Si", 0.6862, 0.1107, 0.6431], ["O", 0.474, 0.0059, 0.1548], ["Si", 0.0519, 0.9987, 0.6811], ["O", 0.3216, 0.8373, 0.4884], ["O", 0.0498, 0.6588, 0.9665], ["O", 0.5395, 0.8498, 0.5074], ["O", 0.1427, 0.4178, 0.3017], ["O", 0.7323, 0.0723, 0.1072], ["Si", 0.7059, 0.502, 0.5302], ["O", 0.7224, 0.8519, 0.125], ["O", 0.4519, 0.5567, 0.4142], ["Si", 0.0784, 0.0696, 0.4411], ["O", 0.9559, 0.3169, 0.5861], ["O", 0.3952, 0.4794, 0.6277], ["Si", 0.0252, 0.4603, 0.2593], ["O", 0.1803, 0.4704, 0.6659], ["O", 0.0478, 0.5261, 0.1393], ["O", 0.5159, 0.4551, 0.2402], ["O", 0.8768, 0.6713, 0.1094], ["O", 0.9267, 0.7444, 0.4452], ["Ca", 0.6003, 0.6936, 0.3856], ["Si", 0.2686, 0.8997, 0.3843], ["O", 0.7489, 0.4154, 0.6252], ["O", 0.6317, 0.4376, 0.4313], ["Si", 0.4234, 0.8223, 0.5748], ["Si", 0.4171, 0.4552, 0.1429], ["O", 0.9969, 0.065, 0.3296], ["Ca", 0.3018, 0.2799, 0.9587], ["Ca", 0.2683, 0.2792, 0.3187], ["Si", 0.7578, 0.6032, 0.1359], ["O", 0.0459, 0.7089, 0.7569], ["O", 0.7292, 0.8519, 0.4123], ["O", 0.6331, 0.6028, 0.5769], ["O", 0.2585, 0.8253, 0.0712], ["Ca", 0.5139, 0.6117, 0.7404], ["O", 0.1278, 0.2339, 0.9709], ["O", 0.1209, 0.9617, 0.1774], ["Si", 0.1616, 0.7762, 0.7349], ["Ca", 0.8423, 0.7929, 0.2731], ["O", 0.9319, 0.1468, 0.9031], ["O", 0.5606, 0.1267, 0.6741], ["O", 0.2113, 0.6896, 0.6425], ["O", 0.5745, 0.0091, 0.3618], ["Ca", 0.5502, 0.8133, 0.0693], ["Ca", 0.1256, 0.2667, 0.641], ["O", 0.8213, 0.5492, 0.4742], ["Si", 0.9377, 0.6119, 0.4536], ["Si", 0.7915, 0.9546, 0.0807], ["O", 0.4933, 0.4681, 0.029], ["O", 0.2926, 0.3182, 0.7649], ["O", 0.2392, 0.7972, 0.8393], ["O", 0.9223, 0.3205, 0.0281], ["O", 0.3587, 0.9832, 0.3297], ["O", 0.9979, 0.1394, 0.1194], ["Si", 0.6346, 0.9347, 0.4576], ["O", 0.6518, 0.632, 0.0566], ["Si", 0.1576, 0.5793, 0.5887], ["Ca", 0.7816, 0.4363, 0.8744], ["O", 0.3649, 0.0942, 0.9669], ["O", 0.425, 0.6851, 0.5844], ["O", 0.8234, 0.9595, 0.9494], ["O", 0.1464, 0.1818, 0.4575], ["O", 0.9877, 0.5675, 0.3347], ["Si", 0.6842, 0.1878, 0.0614], ["O", 0.6207, 0.5238, 0.8631], ["Ca", 0.2126, 0.961, 0.9382], ["Ca", 0.2276, 0.5964, 0.2886], ["O", 0.835, 0.2866, 0.7675], ["Si", 0.8334, 0.3073, 0.6287], ["O", 0.4829, 0.6782, 0.9405], ["Si", 0.8151, 0.1742, 0.8419], ["O", 0.0405, 0.921, 0.9366], ["O", 0.0732, 0.7403, 0.1703], ["O", 0.736, 0.28, 0.1462], ["O", 0.7001, 0.9988, 0.5595], ["Si", 0.0057, 0.0323, 0.1981], ["O", 0.9029, 0.9492, 0.1665], ["O", 0.506, 0.8198, 0.2647], ["Si", 0.0091, 0.6469, 0.0932], ["O", 0.4214, 0.879, 0.6915], ["O", 0.5501, 0.1804, 0.0522], ["O", 0.2304, 0.8042, 0.2924], ["O", 0.9221, 0.3736, 0.2423], ["Si", 0.5078, 0.4311, 0.3735], ["O", 0.1326, 0.8905, 0.6679], ["O", 0.3381, 0.566, 0.1483], ["Ca", 0.4659, 0.0257, 0.7867], ["O", 0.16, 0.9638, 0.4216], ["O", 0.2507, 0.5687, 0.4838], ["Si", 0.9644, 0.6674, 0.8553], ["O", 0.0329, 0.5787, 0.5451], ["O", 0.9369, 0.946, 0.7421], ["O", 0.5412, 0.9715, 0.9539], ["Si", 0.8448, 0.3588, 0.1328], ["O", 0.758, 0.2051, 0.5781], ["O", 0.7307, 0.6365, 0.2605], ["Si", 0.0035, 0.2103, 0.0016], ["O", 0.4188, 0.3393, 0.403], ["O", 0.9037, 0.5543, 0.8363]]}, "structure_after_r2scan": {"lattice_angstrom": [[11.864, -0.255, -0.649], [-0.255, 11.927, 0.114], [-0.649, 0.114, 12.075]], "sites_fractional": [["O", 0.8987, 0.7906, 0.8029], ["Ca", 0.253, 0.6458, 0.9869], ["O", 0.7613, 0.4716, 0.1177], ["O", 0.7482, 0.0962, 0.7731], ["Si", 0.4081, 0.555, 0.553], ["O", 0.7055, 0.2469, 0.9249], ["Si", 0.1607, 0.842, 0.1643], ["Si", 0.9401, 0.9134, 0.8622], ["Si", 0.3136, 0.4302, 0.7467], ["O", 0.3101, 0.5217, 0.8406], ["O", 0.1892, 0.0456, 0.7405], ["Si", 0.5262, 0.5807, 0.9768], ["O", 0.3403, 0.3449, 0.1561], ["Si", 0.488, 0.9496, 0.278], ["O", 0.042, 0.0407, 0.5572], ["Si", 0.448, 0.0707, 0.036], ["Ca", 0.8414, 0.7786, 0.582], ["Si", 0.6791, 0.1079, 0.647], ["O", 0.489, 0.0069, 0.1553], ["Si", 0.0757, 0.984, 0.6814], ["O", 0.3427, 0.8129, 0.4747], ["O", 0.0248, 0.6658, 0.9586], ["O", 0.5608, 0.8409, 0.5143], ["O", 0.1566, 0.424, 0.293], ["O", 0.7199, 0.065, 0.0466], ["Si", 0.7498, 0.5026, 0.5044], ["O", 0.7253, 0.8575, 0.1115], ["O", 0.4761, 0.5448, 0.446], ["Si", 0.1078, 0.0699, 0.4461], ["O", 0.964, 0.2915, 0.6152], ["O", 0.4111, 0.4696, 0.658], ["Si", 0.0361, 0.4669, 0.2479], ["O", 0.1948, 0.4429, 0.6572], ["O", 0.0413, 0.5343, 0.127], ["O", 0.5108, 0.4791, 0.2554], ["O", 0.8567, 0.6655, 0.0907], ["O", 0.932, 0.7286, 0.4397], ["Ca", 0.6096, 0.6908, 0.3728], ["Si", 0.279, 0.8944, 0.3828], ["O", 0.7805, 0.4295, 0.618], ["O", 0.6498, 0.4324, 0.4291], ["Si", 0.4471, 0.81, 0.5728], ["Si", 0.4067, 0.4638, 0.1536], ["O", 0.0213, 0.0629, 0.3299], ["Ca", 0.2925, 0.2911, 0.9751], ["Ca", 0.2697, 0.2759, 0.3165], ["Si", 0.745, 0.6039, 0.1387], ["O", 0.0455, 0.6548, 0.7531], ["O", 0.7417, 0.8546, 0.4211], ["O", 0.7186, 0.6271, 0.534], ["O", 0.247, 0.8188, 0.0779], ["Ca", 0.4047, 0.6914, 0.7856], ["O", 0.1088, 0.2843, 0.9638], ["O", 0.1271, 0.9715, 0.1772], ["Si", 0.1483, 0.7445, 0.7315], ["Ca", 0.8455, 0.815, 0.2767], ["O", 0.913, 0.1584, 0.9309], ["O", 0.5479, 0.1096, 0.6555], ["O", 0.2218, 0.6715, 0.6525], ["O", 0.5848, 0.0078, 0.3687], ["Ca", 0.5373, 0.8258, 0.0727], ["Ca", 0.1392, 0.2437, 0.6448], ["O", 0.8591, 0.507, 0.4353], ["Si", 0.9599, 0.6006, 0.4309], ["Si", 0.796, 0.9555, 0.0566], ["O", 0.4687, 0.4721, 0.0377], ["O", 0.3107, 0.3005, 0.7796], ["O", 0.2366, 0.777, 0.8358], ["O", 0.9125, 0.3379, 0.0408], ["O", 0.3666, 0.9761, 0.323], ["O", 0.0288, 0.1668, 0.1315], ["Si", 0.6522, 0.9342, 0.4667], ["O", 0.63, 0.636, 0.0629], ["Si", 0.1783, 0.5579, 0.5859], ["Ca", 0.709, 0.4614, 0.8022], ["O", 0.3211, 0.1106, 0.0207], ["O", 0.4552, 0.6749, 0.6044], ["O", 0.8345, 0.9353, 0.9345], ["O", 0.1755, 0.1872, 0.4623], ["O", 0.0208, 0.5807, 0.3194], ["Si", 0.6734, 0.1888, 0.0421], ["O", 0.5651, 0.5553, 0.8585], ["Ca", 0.2308, 0.9515, 0.9327], ["Ca", 0.242, 0.6043, 0.3044], ["O", 0.8292, 0.3055, 0.7781], ["Si", 0.84, 0.3064, 0.6415], ["O", 0.4421, 0.6866, 0.9693], ["Si", 0.8015, 0.1955, 0.8528], ["O", 0.0536, 0.9124, 0.9411], ["O", 0.0481, 0.7574, 0.1563], ["O", 0.7398, 0.2589, 0.1453], ["O", 0.7122, 0.0, 0.5738], ["Si", 0.0206, 0.0481, 0.1957], ["O", 0.9048, 0.9765, 0.1543], ["O", 0.5085, 0.8192, 0.2632], ["Si", 0.9891, 0.6532, 0.0834], ["O", 0.4291, 0.8668, 0.6858], ["O", 0.5369, 0.1814, 0.0357], ["O", 0.217, 0.8048, 0.2924], ["O", 0.9269, 0.3805, 0.2474], ["Si", 0.5169, 0.4292, 0.3826], ["O", 0.0916, 0.8495, 0.6615], ["O", 0.3249, 0.5691, 0.1568], ["Ca", 0.4166, 0.0416, 0.7484], ["O", 0.1913, 0.9655, 0.4392], ["O", 0.2748, 0.5588, 0.4961], ["Si", 0.9469, 0.6654, 0.8367], ["O", 0.0536, 0.5647, 0.5315], ["O", 0.9617, 0.9887, 0.7476], ["O", 0.4578, 0.979, 0.9401], ["Si", 0.8345, 0.361, 0.1389], ["O", 0.7415, 0.216, 0.5911], ["O", 0.7411, 0.6495, 0.2608], ["Si", 0.9993, 0.2402, 0.0136], ["O", 0.4321, 0.3302, 0.4051], ["O", 0.849, 0.5746, 0.8259]]}, "run_times": ["r²SCAN and HSE06 on the channel's crystal in our DFT code (8 atoms): 26 s on 16 vCPUs (Intel Xeon).", "melt, quench and vibrations of the glass with PET-MAD, 6 runs (116 atoms): 2,373 to 3,043 s each on 4 vCPUs (AMD EPYC).", "r²SCAN relaxation of the glass in our DFT code, 6 runs (116 atoms): 282 to 1,093 s each on 16 vCPUs (AMD EPYC, Intel Xeon).", "levels of the glass in our DFT code, once with HSE06 and twice with dielectric-dependent PBE0, 6 runs (116 atoms): 269 to 482 s each on 16 vCPUs (AMD EPYC, Intel Xeon).", "melt and quench of the insulator on the channel with PET-MAD, 10 runs (231 atoms): 1,074 to 1,329 s each on 16 vCPUs (AMD EPYC).", "r²SCAN relaxation of the stack in our DFT code, 10 runs (231 atoms): 132 to 543 s each on 16 vCPUs (AMD EPYC, Intel Xeon)."]}